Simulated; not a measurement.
{"formula": "RbK3Te2", "space_group": "P-4m2", "property": "spin–orbit splittings at the band edges", "method": {"name": "r²SCAN with spin–orbit coupling", "program": "dft", "known_error": "In our tests on 11 semiconductors with no atom heavier than tellurium, r²SCAN's split-off energies were typically 5% under the measured ones (in Carrier and Wei, arXiv:cond-mat/0403409), while its gaps are usually too narrow, and its spin splittings have had only one test against measurement (Sakano et al., arXiv:1205.3005)."}, "notes": ["The bands, and so the gap, were made self-consistent with spin–orbit coupling, with no atom moved.", "The remaining notes are on the crystal's structure and ground state.", "The gap in r²SCAN+rVV10 is typically 20 to 30% too narrow, by our tests.", "With spin–orbit coupling a gap in r²SCAN+rVV10 is usually too narrow, so it needn't be nearer the real one than the gap without."], "structure": {"cell": {"a": 5.809, "c": 8.216}, "sites": [["Rb", "1a", 0, 0, 0], ["K", "1b", 0.5, 0.5, 0], ["K", "1c", 0.5, 0.5, 0.5], ["K", "1d", 0, 0, 0.5], ["Te", "2g", 0, 0.5, 0.2569]], "relaxed_in": "r²SCAN+rVV10", "starting_structure": "a calculated one from the Open Quantum Materials Database"}, "values": {"r²SCAN_gap_without_the_coupling_eV": 2.5, "r²SCAN_gap_with_the_coupling_eV": 2.34, "valence_top_at": "M", "conduction_bottom_at": "Γ", "valence_spin_splitting_meV": 0, "valence_spin_splitting_coefficient_α_eV_Å": "under 0.05", "conduction_spin_splitting_meV": 0, "conduction_spin_splitting_coefficient_α_eV_Å": "under 0.05"}, "ground_state": {"method": "r²SCAN+rVV10", "program": "dft", "energy_above_hull_meV_per_atom": 19, "magnetic_order": "none"}, "notes_on_the_results": {"notes": ["Without the coupling, the valence edge at M has three levels within 66 meV. With it, the second pair of levels there lies 54 meV lower than the first, and the third 315 meV lower. The closest fit to one threefold level has a split-off energy of 283 meV. That doesn't count as a value, since without the coupling another level lies only 61 meV beyond them, and may be among those pairs.", "Without the coupling, the conduction edge isn't a threefold level that lies clear of the other bands, so it gets no split-off energy.", "Spins at the valence edge: the band's two branches lie within 1 meV of each other. Near M they have no splitting that is linear in k, or one with a coefficient under 0.05 eV Å. The fit gives about 0.049, which is too small to be resolved here.", "Spins at the conduction edge: the band's two branches lie within 1 meV of each other. Near Γ they have no splitting that is linear in k, or one with a coefficient under 0.05 eV Å."]}, "run_times": {"this_property": ["r²SCAN single point, 2 runs (6 atoms): 6 s (36 k-points) and 11 s (150 k-points) on 4 vCPUs (AMD EPYC).", "r²SCAN single point with band energies, 2 runs (6 atoms, 36 k-points): 8 s (bands at 22 k-points) and 15 s (bands at 65 k-points) on 4 vCPUs (AMD EPYC).", "r²SCAN+SOC single point with band energies (6 atoms, 36 k-points, with a search for the band edges over many further k-points): 21 s on 16 vCPUs (AMD EPYC).", "Together these used 8.3 vCPU-minutes."]}}